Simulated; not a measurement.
{"formula": "Tl5Se2Br", "space_group": "I4/mcm", "property": "infrared spectrum", "method": {"name": "r²SCAN+rVV10, from the harmonic vibrations at Γ and the Born charges, with the response to a field in r²SCAN", "program": "dft", "known_error": "In our tests of r²SCAN on 200 measured infrared and Raman lines of 41 crystals, half of the frequencies were within 1.6% and nine in ten within 7%, soft ones worst, but no intensity was compared with a measurement."}, "notes": ["By symmetry, the optical modes are 3A1g + 2B1g + 3B2g + 5Eg, seen in Raman spectra alone; 4A2u + 7Eu, seen in infrared spectra alone; and 2A1u + 3A2g + 3B1u + B2u, seen in neither.", "The lines are at their harmonic, transverse frequencies. Stability away from Γ wasn't calculated. Intensities are areas, averaged over directions and for a mole of the formula as it's written. A relative one has the largest as 100, and is null where symmetry forbids the line. Brackets give the direction of the field that is absorbed. Only the main shares of the kinetic energy are given.", "The remaining notes are on the crystal's structure and ground state.", "The ground state's two gaps alone don't show whether spin–orbit coupling has inverted the bands.", "With spin–orbit coupling a gap in r²SCAN+rVV10 is usually too narrow, unless the bands are inverted, so it needn't be nearer the real one than the gap without."], "caution": "Some of these results are doubtful; see the notes after them.", "values": {"infrared_active_lines": 11, "strongest_line_cm-1": 60, "its_intensity_km_per_mol": 437, "total_intensity_km_per_mol": 1750, "highest_polar_longitudinal_frequency_cm-1": 134, "lines": [{"frequency_cm-1": 22, "symmetry": "A2u (∥ c)", "relative_intensity": 4, "raman_active": false, "kinetic_energy": "Tl 75%, Br 23%"}, {"frequency_cm-1": 30, "symmetry": "Eg", "relative_intensity": null, "raman_active": true, "kinetic_energy": "Tl 89%"}, {"frequency_cm-1": 30, "symmetry": "B2u", "relative_intensity": null, "raman_active": false, "kinetic_energy": "Tl 100%"}, {"frequency_cm-1": 30, "symmetry": "Eu (⊥ c)", "relative_intensity": 0, "raman_active": false, "kinetic_energy": "Tl 98%"}, {"frequency_cm-1": 32, "symmetry": "B1u", "relative_intensity": null, "raman_active": false, "kinetic_energy": "Tl 94%"}, {"frequency_cm-1": 33, "symmetry": "A2g", "relative_intensity": null, "raman_active": false, "kinetic_energy": "Tl 100%"}, {"frequency_cm-1": 35, "symmetry": "A1u", "relative_intensity": null, "raman_active": false, "kinetic_energy": "Tl 100%"}, {"frequency_cm-1": 38, "symmetry": "Eg", "relative_intensity": null, "raman_active": true, "kinetic_energy": "Tl 99%"}, {"frequency_cm-1": 39, "symmetry": "B1g", "relative_intensity": null, "raman_active": true, "kinetic_energy": "Tl 99%"}, {"frequency_cm-1": 45, "symmetry": "Eu (⊥ c)", "relative_intensity": 8, "raman_active": false, "kinetic_energy": "Tl 86%"}, {"frequency_cm-1": 45, "symmetry": "Eg", "relative_intensity": null, "raman_active": true, "kinetic_energy": "Tl 92%"}, {"frequency_cm-1": 46, "symmetry": "Eu (⊥ c)", "relative_intensity": 0, "raman_active": false, "kinetic_energy": "Tl 80%, Se 16%"}, {"frequency_cm-1": 48, "symmetry": "B2g", "relative_intensity": null, "raman_active": true, "kinetic_energy": "Tl 93%"}, {"frequency_cm-1": 48, "symmetry": "A2u (∥ c)", "relative_intensity": 2, "raman_active": false, "kinetic_energy": "Tl 94%"}, {"frequency_cm-1": 53, "symmetry": "A1g", "relative_intensity": null, "raman_active": true, "kinetic_energy": "Tl 94%"}, {"frequency_cm-1": 60, "symmetry": "Eu (⊥ c)", "relative_intensity": 100, "raman_active": false, "kinetic_energy": "Br 70%, Tl 22%"}, {"frequency_cm-1": 61, "symmetry": "B1u", "relative_intensity": null, "raman_active": false, "kinetic_energy": "Tl 69%, Se 31%"}, {"frequency_cm-1": 66, "symmetry": "A1u", "relative_intensity": null, "raman_active": false, "kinetic_energy": "Tl 100%"}, {"frequency_cm-1": 66, "symmetry": "B2g", "relative_intensity": null, "raman_active": true, "kinetic_energy": "Tl 100%"}, {"frequency_cm-1": 66, "symmetry": "Eu (⊥ c)", "relative_intensity": 68, "raman_active": false, "kinetic_energy": "Tl 77%, Se 23%"}, {"frequency_cm-1": 69, "symmetry": "Eg", "relative_intensity": null, "raman_active": true, "kinetic_energy": "Br 98%"}, {"frequency_cm-1": 76, "symmetry": "Eu (⊥ c)", "relative_intensity": 48, "raman_active": false, "kinetic_energy": "Se 65%, Tl 29%"}, {"frequency_cm-1": 78, "symmetry": "A1g", "relative_intensity": null, "raman_active": true, "kinetic_energy": "Tl 98%"}, {"frequency_cm-1": 82, "symmetry": "A2u (∥ c)", "relative_intensity": 63, "raman_active": false, "kinetic_energy": "Br 56%, Tl 29%, Se 15%"}, {"frequency_cm-1": 88, "symmetry": "B1u", "relative_intensity": null, "raman_active": false, "kinetic_energy": "Se 63%, Tl 37%"}, {"frequency_cm-1": 88, "symmetry": "Eg", "relative_intensity": null, "raman_active": true, "kinetic_energy": "Se 83%, Tl 17%"}, {"frequency_cm-1": 94, "symmetry": "A2u (∥ c)", "relative_intensity": 34, "raman_active": false, "kinetic_energy": "Se 66%, Tl 21%"}, {"frequency_cm-1": 97, "symmetry": "Eu (⊥ c)", "relative_intensity": 74, "raman_active": false, "kinetic_energy": "Se 67%, Tl 26%"}, {"frequency_cm-1": 100, "symmetry": "A2g", "relative_intensity": null, "raman_active": false, "kinetic_energy": "Br 68%, Se 32%"}, {"frequency_cm-1": 101, "symmetry": "B1g", "relative_intensity": null, "raman_active": true, "kinetic_energy": "Se 99%"}, {"frequency_cm-1": 106, "symmetry": "A2g", "relative_intensity": null, "raman_active": false, "kinetic_energy": "Se 68%, Br 32%"}, {"frequency_cm-1": 120, "symmetry": "A1g", "relative_intensity": null, "raman_active": true, "kinetic_energy": "Se 92%"}, {"frequency_cm-1": 130, "symmetry": "B2g", "relative_intensity": null, "raman_active": true, "kinetic_energy": "Se 93%"}]}, "structure": {"cell": {"a": 8.618, "c": 12.935}, "sites": [["Tl", "4c", 0, 0, 0], ["Tl", "16l", 0.1472, 0.6472, 0.1461], ["Se", "8h", 0.3421, 0.8421, 0], ["Br", "4a", 0, 0, 0.25]], "relaxed_in": "r²SCAN+rVV10", "starting_structure": "a calculated one from the Materials Project"}, "ground_state": {"method": "r²SCAN+rVV10", "program": "dft", "energy_above_hull_meV_per_atom": 0, "magnetic_order": "none"}, "notes_on_the_results": {"notes": ["The Born charges, as means over directions and each element's atoms, are 2.09 for Tl, −3.98 for Se and −2.49 for Br. A line's dipole needn't follow from the mean Born charges, since their principal values run from 1.58 to 2.44 for Tl and from −4.79 to −3.32 for Se.", "Spin–orbit coupling may invert the bands, and these values, which leave it out, could then be far off.", "The remaining notes are on the crystal's structure and ground state.", "In r²SCAN+rVV10, a gap as narrow as this crystal's is often half the real one, or less."]}, "run_times": {"this_property": ["r²SCAN+rVV10 finite-difference Γ-point phonons with their ground state (16 atoms, 75 k-points): 2.5 min on 16 vCPUs (AMD EPYC).", "r²SCAN DFPT permittivity and Born charges with their ground state (16 atoms, 75 k-points, further k-points of its own for the field's response): 67 s on 16 vCPUs (AMD EPYC).", "Together these used 58 vCPU-minutes."]}}